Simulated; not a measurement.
{"formula": "Zr5Ga2Si", "space_group": "I4/mcm", "property": "plasma frequency and Fermi velocity", "method": {"name": "r²SCAN", "program": "The DFT code and BoltzTraP2 26.3.1", "known_error": "In our tests on 28 metals, its plasma frequencies missed the measured ones by 13% in the median and were mostly too high, most of all in the magnets Fe and FeSn, at 1.7 and 2.6 times the measured."}, "notes": ["BoltzTraP2 interpolated the bands from 3053 irreducible k-points. The sums over the Fermi surface are at 300 K, without spin–orbit coupling. The plasma frequency is Drude's, unscreened. All electrons are taken to have one mean free path λ, which isn't calculated. Correlations that make electrons heavier are left out.", "These are the figures of the magnetic order that is given, and can change much with that order.", "The remaining notes are on the crystal's structure and ground state.", "r²SCAN can give a metal moments that are too large, or that the real one lacks, and can choose the wrong order."], "structure": {"cell": {"a": 7.138, "c": 12.557}, "sites": [["Zr", "4c", 0, 0, 0], ["Zr", "16l", 0.1689, 0.6689, 0.1515], ["Ga", "8h", 0.3717, 0.8717, 0], ["Si", "4a", 0, 0, 0.25]], "relaxed_in": "r²SCAN", "starting_structure": "a calculated one from the Alexandria database"}, "values": {"plasma_frequency_eV": 2.38, "rms_fermi_velocity_1e5_m_per_s": 2.3, "resistivity_times_mean_free_path_1e-16_ohm_m2": 24.0, "lowest_plasma_frequency_eV": 2.37, "highest_plasma_frequency_eV": 2.38, "resistivity_times_mean_free_path_along_best_axis_1e-16_ohm_m2": 23.5, "resistivity_times_mean_free_path_along_worst_axis_1e-16_ohm_m2": 25.1, "spin_polarisation_of_current_percent": 44}, "ground_state": {"method": "r²SCAN", "program": "dft", "energy_above_hull_meV_per_atom": 77, "magnetic_order": "ferromagnetic"}, "notes_on_the_results": {"notes": ["The plasma frequency is 2.38 eV in the ab plane and 2.37 along c, with a root mean square of 2.38.", "The resistivity times λ is 23.5 × 10⁻¹⁶ Ω m² in the ab plane and 25.1 along c, with a harmonic mean of 24.0.", "The mean plasma frequency is 2.02 eV for the majority spin and 1.25 eV for the minority spin, which add in squares. In these sums the two spins have 0.25 and 0.57 states per eV and atom, with root-mean-square velocities of 3.55 and 1.46 × 10⁵ m/s. With one relaxation time, the current's spin polarisation is 44%, in favour of the majority spin."]}, "run_times": {"this_property": ["r²SCAN single point with band energies, 16 runs (16 atoms, 288 k-points, spin-polarised): from 28 s (bands at 180 k-points) to 2.6 min (bands at 320 k-points) on 16 vCPUs, summing to 20 min.", "BoltzTraP2, band interpolation and Boltzmann transport, 6 runs (16 atoms): from 10 s (20 bands, 30 irreducible k-points) to 2.9 min (24 bands, 3,053 irreducible k-points) on 4 vCPUs (AMD EPYC), summing to 4.3 min.", "Together these used 5.5 vCPU-hours."]}}